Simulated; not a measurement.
{"material": "amorphous Si₆₅La₃₅ oxynitride with 43% N", "nominal_atomic_percent": {"La": 13.99, "N": 25.81, "O": 34.22, "Si": 25.98}, "how_its_cells_were_made": "The learned potential PET-MAD-S 1.6 cooled 6 melts of about 100 atoms (starting temperature 3800 to 4400 K) at 84 to 96 K/ps, with its pressure corrected to DFT's, to 45% of their starting temperature, and then to 300 K in a few ps. VASP, in r²SCAN+rVV10 without spin, then relaxed each glass's atoms and volume at 0 K. Springs kept the hot anions from pairing. So fast a quench leaves more disorder than a real glass has, and the composition may really crystallise or unmix.", "cells": 6, "density": {"method": "The volume that VASP's r²SCAN+rVV10 gave after the learned potential's quench.", "known_error": "It was 4% from the measured density (root mean square) in 45 oxide glasses and dense films.", "g_per_cm3": 4.34}, "thermal_conductivity": {"method": "Calculated by the harmonic theory of Allen and Feldman, in r²SCAN+rVV10 without spin, by our plane-wave PAW DFT code. That relaxed each cell's atoms again at its volume, to 0.003 eV/Å, and found its force constants by perturbation theory, at 500 eV and Γ. They were interpolated to 4×4×4 wavevectors, with the long-ranged forces of the Born charges. A mode's diffusivity sums its couplings to the others by the heat flux, and we gave that sum's delta function a Gaussian's standard deviation of 1.3 to 1.4 meV, which is four spacings of the lower half of the modes. The modes have Bose–Einstein statistics, and the structure is frozen at every temperature. Anharmonicity, the long free paths of sound waves, any electrons' heat and a film's interfaces are left out.", "known_error": "It usually reads low, and it failed its check on films. For about 55 bulk oxide glasses at room temperature, it gave a median 0.8 of the measured value, and 0.65 to 1.1 for eight in ten. About a quarter of those were measured as diffusivities, which we multiplied by our own heat capacities. For 19 oxide and nitride films the median was 0.8 too, but that range was 0.5 to 1.6, and it predicted the changes between one laboratory's films no better than assuming none. In–Zn and In–Ga–Zn oxides read 0.45 to 0.75, and no oxide of Hf or Zr could be checked. Other temperatures are nearly unchecked, and the cold values can be much lower still, as Si₃N₄'s was at 100 K.", "numerical_tests": "In tests on three to fourteen oxide cells each, other k-points, a higher cutoff or HSE06 moved the value at 300 K by under 2%. Twice the atoms moved Al₂O₃'s by 2%, and SiO₂'s by −1 ± 8%. VASP's force constants, with our own sum, agreed within 3% in two cells.", "at_300_k_w_per_m_k": 0.705, "its_standard_error_over_the_cells": 0.01, "by_cell_at_300_k_w_per_m_k": {"1": 0.69, "2": 0.751, "3": 0.693, "4": 0.703, "5": 0.71, "6": 0.684}, "thermal_diffusivity_at_300_k_mm2_per_s": 0.356, "by_temperature_w_per_m_k": {"100 K": 0.339, "150 K": 0.475, "200 K": 0.575, "250 K": 0.649, "300 K": 0.705, "400 K": 0.78, "500 K": 0.825, "600 K": 0.854}}, "minimum_thermal_conductivity": {"method": "Cahill and Pohl's formula, for comparison, with the speeds of sound from Voigt's averages of VASP's r²SCAN+rVV10 elastic constants. For those a learned potential proposed how the ions follow a strain.", "known_error": "For about 75 oxides and nitrides, the value at 300 K was a median 1.0 times the measured one, and 0.7 to 1.6 for eight in ten. Such cells' Young's moduli average about a fifth under the measured ones, so the speeds are probably a tenth low.", "longitudinal_and_transverse_speeds_km_per_s": [5.71, 3.04], "at_300_k_w_per_m_k": 1.0, "at_high_temperature_w_per_m_k": 1.1}, "thermodynamics": {"method": "Our harmonic sums over the same r²SCAN+rVV10 modes of our DFT code, at constant volume.", "known_error": "They weren't checked against measurements. They leave out anharmonicity, expansion, the glass transition and the configurational entropy.", "heat_capacity_j_per_g_k": {"100 K": 0.178, "150 K": 0.268, "200 K": 0.344, "250 K": 0.406, "300 K": 0.456, "400 K": 0.529, "500 K": 0.576, "600 K": 0.607}, "vibrational_entropy_at_300_k_j_per_k_and_mole_of_atoms": 16.6, "zero_point_energy_mev_per_atom": 89.3}, "vibrations": {"method": "Our sums over the same harmonic r²SCAN+rVV10 modes and Allen–Feldman diffusivities of our DFT code, with the cells pooled. A participation ratio is 1 where all atoms share a mode's energy equally.", "known_error": "They weren't checked against measurements. In four cells of various glasses, VASP's wavenumbers agreed within about 5 cm⁻¹ (root mean square). So small a cell describes the lowest band poorly, and overstates a localised mode's participation ratio.", "columns": ["per cent of the modes", "their mean diffusivity in mm²/s", "per cent of the conductivity at 300 K", "their mean participation ratio at Γ", "per cent of the infrared intensity at Γ, by the Born charges of every cell"], "by_wavenumber_per_cm": {"0 to 100": [8.4, 0.555, 19.9, 0.14, 1.1], "100 to 200": [14.2, 0.405, 23.7, 0.29, 5.5], "200 to 300": [12.7, 0.362, 17.5, 0.42, 5.3], "300 to 400": [12.4, 0.355, 15.0, 0.4, 6.2], "400 to 500": [11.9, 0.344, 12.1, 0.42, 10.1], "500 to 600": [7.6, 0.256, 5.0, 0.34, 5.8], "600 to 700": [5.7, 0.169, 1.9, 0.25, 4.9], "700 to 800": [6.3, 0.144, 1.5, 0.2, 11.1], "800 to 900": [7.0, 0.153, 1.3, 0.16, 19.7], "900 to 1000": [7.5, 0.201, 1.5, 0.17, 18.4], "1000 to 1100": [4.7, 0.184, 0.6, 0.1, 8.4], "1100 to 1200": [1.3, 0.1, 0.1, 0.05, 2.5], "1200 to 1300": [0.4, 0.023, 0.0, 0.02, 0.9]}}, "dielectric_response": {"method": "Perturbation theory in r²SCAN+rVV10 by our DFT code, on a shifted 2×2×2 mesh, with the ions' part from the harmonic modes at Γ. One soft mode can dominate that part in a cell, so these are medians over every cell.", "known_error": "These weren't themselves checked against measurements. In 356 oxide cells both constants were a median 2% above those of a method in VASP, whose static constant erred by about 25% against measured oxides. That one was 1.6 to 1.8 times too high for five of nine films with much La or Zr, and only 0.4 to 0.6 of the four highest measured constants, those of Nb₂O₅, SrTa₂O₆, LaLuO₃ and a bismuth borate.", "electronic_dielectric_constant": 3.82, "static_dielectric_constant": 15.2, "mean_born_charges_e": {"La": 4.06, "N": -2.49, "O": -2.16, "Si": 3.16}}, "run_times": ["r²SCAN+rVV10 relaxation, perturbation theory with a field and Allen–Feldman sums in our DFT code, 6 runs (100 to 103 atoms): 466 to 644 s each on 16 vCPUs (AMD EPYC)."]}